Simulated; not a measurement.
{"formula": "Ti6Zn5Ga", "space_group": "Cmmm", "property": "plasma frequency and Fermi velocity", "method": {"name": "r²SCAN", "program": "The DFT code and BoltzTraP2 26.3.1", "known_error": "In our tests on 28 metals, its plasma frequencies missed the measured ones by 13% in the median and were mostly too high, most of all in the magnets Fe and FeSn, at 1.7 and 2.6 times the measured."}, "notes": ["BoltzTraP2 interpolated the bands from 1283 irreducible k-points. The sums over the Fermi surface are at 300 K, without spin–orbit coupling. The plasma frequency is Drude's, unscreened. All electrons are taken to have one mean free path λ, which isn't calculated. Correlations that make electrons heavier are left out.", "These are the figures of the magnetic order that is given, and can change much with that order."], "caution": "The crystal's structure or ground state is in some doubt; see the notes after the results.", "values": {"plasma_frequency_eV": 2.31, "rms_fermi_velocity_1e5_m_per_s": 2.21, "resistivity_times_mean_free_path_1e-16_ohm_m2": 21.5, "lowest_plasma_frequency_eV": 2.25, "highest_plasma_frequency_eV": 2.36, "resistivity_times_mean_free_path_along_best_axis_1e-16_ohm_m2": 20.8, "resistivity_times_mean_free_path_along_worst_axis_1e-16_ohm_m2": 22.0, "spin_polarisation_of_current_percent": 3}, "structure": {"cell": {"a": 4.405, "b": 13.222, "c": 6.292}, "sites": [["Ti", "4k", 0, 0, 0.2495], ["Ti", "8n", 0, 0.3332, 0.248], ["Zn", "2b", 0.5, 0, 0], ["Zn", "4i", 0, 0.1663, 0], ["Zn", "4j", 0, 0.1699, 0.5], ["Ga", "2c", 0.5, 0, 0.5]], "relaxed_in": "r²SCAN", "starting_structure": "a calculated one from the Alexandria database"}, "ground_state": {"method": "r²SCAN", "program": "dft", "energy_above_hull_meV_per_atom": 51, "magnetic_order": "ferromagnetic", "kind_of_order_is_decided_in_this_method": false}, "notes_on_the_results": {"notes": ["The plasma frequency is 2.36 eV along c, 2.33 along b and 2.25 along a, with a root mean square of 2.31.", "The resistivity times λ is 20.8 × 10⁻¹⁶ Ω m² along c, 21.8 along b and 22.0 along a, with a harmonic mean of 21.5.", "The mean plasma frequency is 1.66 eV for the majority spin and 1.62 eV for the minority spin, which add in squares. In these sums the two spins have 0.34 and 0.30 states per eV and atom, with root-mean-square velocities of 2.17 and 2.24 × 10⁵ m/s. With one relaxation time, the current's spin polarisation is 3%, in favour of the majority spin.", "The remaining notes are on the crystal's structure and ground state.", "The magnetic order is undecided, since the lowest states are too close to rank with confidence. DFT often gives a metal weak moments that the real one lacks, so this one's may not be real."]}, "run_times": {"this_property": ["r²SCAN single point with band energies, 8 runs (12 atoms, 480 k-points, spin-polarised): from 26 s (bands at 478 k-points) to 60 s (bands at 641 k-points) on 16 vCPUs (AMD EPYC), summing to 5.7 min.", "BoltzTraP2, band interpolation and Boltzmann transport, 4 runs (12 atoms): from 4 s (16 bands, 83 irreducible k-points) to 17 s (17 bands, 1,283 irreducible k-points) on 4 vCPUs (AMD EPYC), summing to 32 s.", "Together these used 93 vCPU-minutes."]}}